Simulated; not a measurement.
{"formula": "MgAlBO4", "space_group": "Pnma", "property": "lattice thermal conductivity", "of": {"temperature_K": 300}, "method": {"name": "the phonons' Boltzmann equation with three-phonon, four-phonon and isotope scattering, and wave-like tunnelling between branches, on forces from r²SCAN", "program": "The DFT code, phono3py 4.13 and FourPhonon 1.3, with our own scripts for the force constants", "known_error": "In our test of r²SCAN near 300 K on 44 crystals that are bonded in three dimensions, it lay typically 13% above single crystals' measured values and 50% above polycrystals', and one in ten was off by a factor of 2."}, "notes": ["The crystal is taken as perfectly ordered, and any mixing of its elements on one kind of site, as in a solid solution, would usually lower the conductivity, and greatly if their masses differ widely.", "The conductivity is a mean over directions, for the perfect lattice as it is at 0 K, whether or not that survives to this temperature.", "The force constants were fitted to the forces in 50 randomly displaced supercells, with Born charges found by perturbation theory with r²SCAN.", "The strongest bonds set the cubic forces' share, which says little of a loosely held atom.", "The carriers' medians are weighted by the heat that each mode carries, and that of the free path needn't be the product of the other two. These medians follow whichever modes still carry the heat, so more scattering can raise them.", "Branches are counted from the lowest at each wavevector.", "The phonons' mesh has 189 wavevectors, and a listed mode's share of the heat is that of all its equivalent wavevectors together. The modes nearest Γ also stand for the longer waves that the mesh misses, so their shares, and those of the lowest frequencies, depend on the mesh.", "Tunnelling between branches is in the conductivity, and is left out of the shares of the heat and of the medians.", "The grains' walls are taken to scatter every phonon. The values by axis within one grain have the bulk crystal's tunnelling.", "An element's sites are numbered in the order in which the structure lists them.", "Wavevectors q are in the reciprocal axes of the conventional cell.", "The remaining notes are on the crystal's structure and ground state.", "The gap in r²SCAN is typically 20 to 30% too narrow, by our tests."], "values": {"conductivity_W_per_m_K": 19, "conductivity_by_axis_W_per_m_K": {"a": 12, "b": 22, "c": 23}, "isotopically_pure_conductivity_W_per_m_K": 19, "conductivity_in_100_nm_grains_W_per_m_K": 12, "conductivity_by_axis_within_one_100_nm_grain_W_per_m_K": {"a": 7.0, "b": 14, "c": 15}, "frequency_below_which_heat_is_carried_in_100_nm_grains_cm-1": {"50%": 165, "90%": 339}, "percent_of_heat_by_the_lowest_three_branches_in_100_nm_grains": 52, "lattice_thermal_diffusivity_mm2_per_s": 6.7, "isochoric_heat_capacity_MJ_per_m3_K": 2.86, "heat_carriers": {"median_free_path_nm": 46, "median_speed_km_per_s": 5.5, "median_lifetime_ps": 7.1, "percent_of_heat_capacity_that_carries_half_the_heat": 1.2}, "frequency_below_which_heat_is_carried_cm-1": {"50%": 132, "90%": 279}, "percent_of_heat_by_frequency_cm-1": {"0 to 100": 34, "100 to 150": 22, "150 to 200": 20, "200 to 250": 12, "250 to 300": 4, "300 to 350": 3, "350 to 400": 2, "over 400": 4}, "percent_of_heat_by_branch": {"1": 19, "2": 25, "3": 19, "4": 8, "5": 10, "6": 3, "7 to 84": 15}, "modes_that_carry_the_most_heat": [{"branch": 3, "at": "q = (0, 0, 1/9)", "equivalent_wavevectors": 2, "frequency_cm-1": 98, "speed_km_per_s": 11, "lifetime_ps": 26, "percent_of_heat": 5.0}, {"branch": 2, "at": "q = (0, 1/7, 1/9)", "equivalent_wavevectors": 4, "frequency_cm-1": 79, "speed_km_per_s": 6.5, "lifetime_ps": 42, "percent_of_heat": 4.8}, {"branch": 3, "at": "q = (0, 1/7, 0)", "equivalent_wavevectors": 2, "frequency_cm-1": 86, "speed_km_per_s": 10, "lifetime_ps": 24, "percent_of_heat": 3.7}, {"branch": 2, "at": "q = (1/3, 0, 1/9)", "equivalent_wavevectors": 4, "frequency_cm-1": 85, "speed_km_per_s": 5.7, "lifetime_ps": 32, "percent_of_heat": 3.5}, {"branch": 2, "at": "q = (1/3, 1/7, 1/9)", "equivalent_wavevectors": 8, "frequency_cm-1": 101, "speed_km_per_s": 5.9, "lifetime_ps": 16, "percent_of_heat": 3.2}, {"branch": 3, "at": "q = (1/3, 0, 0)", "equivalent_wavevectors": 2, "frequency_cm-1": 98, "speed_km_per_s": 8.2, "lifetime_ps": 16, "percent_of_heat": 2.5}, {"branch": 1, "at": "q = (1/3, 1/7, 0)", "equivalent_wavevectors": 4, "frequency_cm-1": 77, "speed_km_per_s": 5.3, "lifetime_ps": 22, "percent_of_heat": 2.1}, {"branch": 1, "at": "q = (1/3, 1/7, 1/9)", "equivalent_wavevectors": 8, "frequency_cm-1": 91, "speed_km_per_s": 5.4, "lifetime_ps": 13, "percent_of_heat": 2.1}], "heat_capacity_weighted_anharmonic_linewidth_percent_of_frequency": 0.95, "cubic_forces_at_classical_thermal_displacements_percent_of_harmonic": 11, "four_phonon_percent_of_heat_carrying_phonons_scattering": 3, "tunnelling_percent_of_conductivity": 3}, "structure": {"cell": {"a": 9.867, "b": 5.673, "c": 4.325}, "sites": [["Mg", "4c", 0.2243, 0.25, 0.4858], ["Al", "4a", 0, 0, 0], ["B", "4c", 0.4128, 0.25, 0.9086], ["O", "4c", 0.056, 0.25, 0.756], ["O", "4c", 0.4193, 0.25, 0.2404], ["O", "8d", 0.1489, 0.5387, 0.2649]], "relaxed_in": "r²SCAN", "starting_structure": "a measured one from the Crystallography Open Database"}, "ground_state": {"method": "r²SCAN", "program": "dft", "energy_above_hull_meV_per_atom": 0, "magnetic_order": "none"}, "notes_on_the_results": {"notes": ["The conductivity would be 3% higher without four-phonon scattering, and unchanged in the relaxation-time approximation.", "Our own correction for the longest sound waves, which phono3py's mesh samples poorly, gives 15% of the conductivity.", "Tunnelling isn't calculated again for the mean values without four-phonon scattering, with one isotope of each element and in grains, but is held at 0.55 W/(m K).", "By the fitted force constants, the lowest optical mode at Γ is 136 cm⁻¹, moving the atoms mostly along b, with 54% of its kinetic energy on O (21% on O3 and 18% on O1) and 32% on Al; and the lowest mode of the waves that double the cell, at q = (1/2, 0, 0), is 86 cm⁻¹, moving the atoms mostly along b, with 51% of its kinetic energy on O (24% on O3 and 14% on O1), 24% on Al and 16% on Mg.", "A separate calculation of its harmonic spectrum, by frozen waves, found no imaginary mode at its own wavevectors."]}, "run_times": {"this_property": ["Drawing of randomly displaced supercells: 3 s on 4 vCPUs (AMD EPYC).", "r²SCAN single point, 54 runs: from 8 s (84 atoms, 2×2×2 k-mesh) to 27 s (140 atoms, 2×2×2 k-mesh) on 16 vCPUs (AMD EPYC), summing to 13 min.", "r²SCAN DFPT permittivity and Born charges with their ground state (28 atoms, 40 k-points, further k-points of its own for the field's response): 15 s on 16 vCPUs (AMD EPYC).", "phono3py and FourPhonon, phonon Boltzmann transport with three-phonon scattering and randomly sampled four-phonon processes, after a fit of force constants to given forces (28 atoms, 189 three-phonon q-points): 5.9 min on 16 vCPUs (Intel Xeon).", "Together these used 5.2 vCPU-hours."]}}